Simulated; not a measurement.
{"formula": "Sc6BiAs2Se3", "space_group": "C2/m", "property": "relaxed structure and formation energy", "method": {"name": "r²SCAN", "program": "dft", "known_error": "On compounds other than oxides and halides in our tests, it missed measured formation enthalpies by 0.06 eV per atom and volumes by 1.6% on average. Its competing phases and elements may have used any of our builds. Put on one zero, their energies agreed within 0.13 meV per atom in nine of ten, but about one magnetic run in fifty ended in another state."}, "notes": ["A learned potential took the relaxation's first steps, and DFT finished it. No distortion of lower symmetry was looked for, except any that an order of spins or orbitals brings, so the crystal may be unstable against one.", "The values with spin–orbit coupling rest on a further run, with no atom moved. All the others leave it out.", "The hull is built from a list of measured and predicted phases of these elements, in the same method. Most of those were relaxed by a learned potential and then loosely by DFT, which in a few left the potential's cell as it was.", "In our tests the cohesive energies of 22 transition metals missed by 0.4 eV per atom on average, and a compound carries its elements' errors in proportion.", "Without spin–orbit coupling, which lowers free atoms of Tl, Pb, Bi and Po, the cohesive energy is too high.", "The states at the Fermi level are averaged over about 0.1 eV.", "A label such as Sc1 counts that element's sites, in the structure's order.", "Our list of phases has no other structure of this formula, so none was compared."], "values": {"formation_energy_eV_per_atom": -1.586, "energy_above_hull_meV_per_atom": 40, "cohesive_energy_eV_per_atom": 4.9, "band_gap_eV": 0.0, "states_at_fermi_level_per_eV_per_atom": 0.42, "unenhanced_sommerfeld_coefficient_mJ_per_K2_per_mol_of_atoms": 1.0, "density_g_per_cm3": 5.55, "volume_Å3_per_atom": 21.59, "magnetic_order": "none", "formation_energy_with_spin_orbit_eV_per_atom": -1.582, "band_gap_with_spin_orbit_eV": 0.0, "states_at_fermi_level_with_spin_orbit_per_eV_per_atom": 0.43, "dimensions_of_bonding": 3, "is_polar": false, "nearest_neighbours_Å": {"Sc–As": 2.68, "Sc–Se": 2.69, "Sc–Bi": 2.89}, "neighbours": {"Sc1": "3 As (1 at 2.68 and 2 at 2.72 Å) and 3 Se (2 at 2.85 and 1 at 2.87 Å) [ScAs₃Se₃ octahedron]", "Sc2": "2 As at 2.70 Å, 3 Se (1 at 2.71 and 2 at 2.88 Å) and 1 Bi at 2.91 Å", "Sc3": "3 Se (2 at 2.69 and 1 at 2.84 Å), 1 As at 2.70 Å, 2 Bi at 2.89 Å and 1 Sc at 3.68 Å [ScSe₃As, with angles of 90, 94 and 174°]", "Bi": "6 Sc (4 at 2.89 and 2 at 2.91 Å) [octahedron, angles 85 to 95°]", "As": "6 Sc (1 at 2.68, 3 at 2.70 and 2 at 2.72 Å)", "Se1": "6 Sc (4 at 2.69 and 2 at 2.87 Å)", "Se2": "6 Sc at 2.71 to 2.88 Å"}, "shortest_distances_of_other_pairs_Å": {"Bi–Bi": 3.92}, "lowest_mixture_of_other_formulas": [{"formula": "Sc2AsSe", "space_group": "P6_3/mmc", "share_of_atoms": 0.667, "formation_energy_eV_per_atom": -1.767, "structure_is_from": "Alexandria"}, {"formula": "ScBi", "space_group": "P6_3/mmc", "share_of_atoms": 0.167, "formation_energy_eV_per_atom": -0.85, "structure_is_from": "our own calculations"}, {"formula": "ScSe", "space_group": "P6_3/mmc", "share_of_atoms": 0.167, "formation_energy_eV_per_atom": -1.836, "structure_is_by_analogy": true}], "energy_above_that_mixture_meV_per_atom": 40}, "structure": {"cell": {"a": 17.138, "b": 3.921, "c": 7.916, "beta": 103.06}, "sites": [["Sc", "4i", 0.1717, 0, 0.5765], ["Sc", "4i", 0.1741, 0, 0.1049], ["Sc", "4i", 0.4941, 0, 0.7294], ["Bi", "2a", 0, 0, 0], ["As", "4i", 0.3324, 0, 0.6634], ["Se", "2c", 0, 0, 0.5], ["Se", "4i", 0.336, 0, 0.166]], "relaxed_in": "r²SCAN", "before_relaxation": {"source": "a calculated one from the Alexandria database", "space_group": "C2/m", "cell": {"a": 17.218, "b": 3.929, "c": 7.932, "beta": 103.12}, "sites": [["Sc", "4i", 0.1719, 0, 0.5772], ["Sc", "4i", 0.1754, 0, 0.1038], ["Sc", "4i", 0.4936, 0, 0.7283], ["Bi", "2a", 0, 0, 0], ["As", "4i", 0.3325, 0, 0.6641], ["Se", "2c", 0, 0, 0.5], ["Se", "4i", 0.337, 0, 0.1665]]}}, "notes_on_the_results": {"notes": ["Through its 3 As and 3 Se, Sc1 shares edges with 12 Sc, and corners with 6 Sc (Sc–As/Se–Sc 174 to 180°). Through its 2 As and 3 Se, Sc2 shares edges with 8 Sc, and corners with 9 Sc (Sc–As/Se–Sc 94 to 176°). Through its 1 As and 3 Se, Sc3 shares edges with 5 Sc, and corners with 10 Sc (Sc–Se/As–Sc 94 to 180°). That count leaves out Bi.", "The formation energy is relative to hcp Sc (ferromagnetic in r²SCAN, unlike the real metal; the moments lower that metal by about 40 meV per Sc atom), rhombohedral Bi, black As (not its usual form) and trigonal Se.", "The ScSe in the mixture lies 33 meV per atom below a measured form, which is in space group Fm-3m (COD 1537916).", "No lower state came from starting with parallel spins."]}, "run_times": {"relaxation_and_ground_state": ["The learned potential PET-MAD, first guess at the structure, which DFT may not use (12 atoms): 10 s on 4 vCPUs (Intel Xeon).", "r²SCAN single point, 2 runs (12 atoms): 28 s (36 k-points, spin-polarised) and 31 s (144 k-points, light settings) on 4 vCPUs (Intel Xeon).", "r²SCAN single point, 3 runs (12 atoms): from 7 s (144 k-points, spin-polarised, light settings) to 14 s (405 k-points) on 16 vCPUs (AMD EPYC), summing to 31 s.", "r²SCAN relaxation (12 atoms, 160 k-points, 5 steps): 14 s on 16 vCPUs (Intel Xeon).", "r²SCAN single point with band energies (12 atoms, 200 k-points, bands at 282 k-points): 21 s on 16 vCPUs (Intel Xeon).", "r²SCAN single point with density of states (12 atoms, 80 k-points, 640-point k-mesh for the density of states): 14 s on 16 vCPUs (Intel Xeon).", "r²SCAN+SOC single point with density of states (12 atoms, 80 k-points, 640-point k-mesh for the density of states): 39 s on 16 vCPUs (AMD EPYC).", "Together these used 36 vCPU-minutes."]}}